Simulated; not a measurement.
{"formula": "PHF4", "space_group": "P2_1/c", "property": "vacancy", "of": {"defect": "H vacancy", "charge": 0}, "method": {"name": "r²SCAN+rVV10 supercell, relaxed in a fixed cell", "program": "dft", "known_error": "In 25 pure metals the vacancy's energy was 0.3 eV from the measured one on average and up to 1.1 eV off, and five vacancies other than O's in compounds with a gap were 0.2 to 1.1 eV too low; no alloy or metallic compound was checked, and of magnetic compounds only two oxides, whose O vacancies were 0.3 and 0.9 eV too high."}, "notes": ["It is in a supercell of 96 atoms that repeats every 11.3 Å.", "In the compound the chemical potential of H is at most its element's, and wherever it is lower, the vacancy costs less by as much.", "Only the neutral defect was calculated, though in a crystal with a gap a charged one may cost less.", "The remaining notes are on the crystal's structure and ground state.", "In a crystal of molecules, the gap in r²SCAN+rVV10 was typically 35 to 45% narrower than by G₀W₀ in our tests."], "structure": {"cell": {"a": 4.447, "b": 7.814, "c": 9.224, "beta": 118.21}, "sites": [["P", "4e", 0.1872, 0.2138, 0.1779], ["H", "4e", 0.3373, 0.1082, 0.1104], ["F", "4e", 0.0557, 0.6399, 0.921], ["F", "4e", 0.1312, 0.5824, 0.383], ["F", "4e", 0.2457, 0.1972, 0.3565], ["F", "4e", 0.5113, 0.1584, 0.7405]], "relaxed_in": "r²SCAN+rVV10", "starting_structure": "a calculated one from the Materials Project"}, "values": {"formation_energy_with_its_atom_put_in_its_element_eV": 1.61, "the_same_with_no_atom_moved_eV": 1.77, "element_as": "H₂ molecules", "change_of_net_moment_muB": 1.0}, "ground_state": {"method": "r²SCAN+rVV10", "program": "dft", "energy_above_hull_meV_per_atom": 24, "magnetic_order": "none"}, "notes_on_the_results": {"notes": ["Relaxing moves the nearest atom, P, by 0.02 Å inwards.", "The crystal's gap in r²SCAN+rVV10 is 8.22 eV, and the vacancy leaves 1.0 electrons in it, about 2.2 eV above the valence band, and 1.0 empty states in it, about 5.1 eV above the valence band. Further empty levels lie down to about 0.3 eV under the conduction band.", "A learned potential (PET-OMat) gave DFT its first guess. It also pushed the atoms around this vacancy to look for other minima, and the lowest that it reached in that way led DFT to a higher form. Also relaxed: the same site from a pushed guess, 0.67 eV higher (its largest move is H's 1.53 Å, its shortest new contact is F–H at 0.94 Å and its highest filled level lies about 2.2 eV above the valence band)."]}, "run_times": {"this_property": ["The learned potential PET-OMat, relaxations of a supercell with a vacancy (95 atoms, 1 defect position): 4.5 min on 16 vCPUs (AMD EPYC).", "r²SCAN+rVV10 relaxation in a fixed cell, 5 runs (8 k-points): from 31 s (96 atoms, 5 steps) to 61 s (95 atoms, spin-polarised, 6 steps) on 16 vCPUs (AMD EPYC), summing to 3.8 min.", "r²SCAN+rVV10 single point, 7 runs: from 6 s (24 atoms, 64 k-points) to 67 s (95 atoms, 16 k-points, spin-polarised) on 16 vCPUs (AMD EPYC), summing to 4.4 min.", "r²SCAN+rVV10 single point (24 atoms, 32 k-points): 11 s on 4 vCPUs (AMD EPYC).", "Together these used 3.4 vCPU-hours.", "Its runs, timed or not, include those on the perfect crystal, but not any shared ones behind its element's energy."]}}